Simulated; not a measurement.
{"material": "amorphous Ta₀.₇Zr₀.₃O₂.₃₅ on SiGe", "family": "amorphous insulators on silicon, germanium and other cubic channels", "design": {"channel": "SiGe", "host": "Ta", "guest": "Zr", "share": 0.3, "nitrogen": 0}, "what": "one periodic stack of amorphous Ta₀.₇Zr₀.₃O₂.₃₅ and SiGe(001), with two interfaces", "formula": "Ta24Zr10Ge44O96Si44", "method": "A stack is periodic, with two abrupt interfaces on SiGe(001), and has no native oxide, interlayer, hydrogen or fixed charge. The insulator has just enough extra anions to take the electrons of the faces' cut bonds. The channel is an unstrained, ordered cell of eight atoms, and not a random alloy. The insulator was melted and quenched between the faces by the learned potential PET-MAD, with every mass set to 25 u, under restraints that keep the channel whole, its back bonds free of anions, the anions apart and the film unpolarised. Then r²SCAN relaxed it for up to about eight steps at one k-point, with the channel's inner planes held, and lined up the two sides by the potentials at their atoms. The insulator's edges are medians over 6 cells of the glass alone, which PET-MAD quenched and r²SCAN relaxed. They are from PBE0 with 1/ε∞ of exact exchange, in one snapshot of PET-MAD's zero-point and 300 K vibrations. The channel's edges are HSE06's at r²SCAN's lattice, with the valence edge raised as spin–orbit coupling raises r²SCAN's. The code is our DFT code, but for the channel's lattice and spin–orbit shift and the glass's ε∞, which are VASP's.", "check_against_measurements": {"summary": "This method failed its check, against internal photoemission from one group on 12 channels and photoemission from seven groups on silicon. Between channels, a change in the insulator's conduction edge over the channel's valence edge was 0.68 eV off (root mean square), where 0.5 was allowed and predicting no change gives 0.70. A change of insulator was 0.69 eV off for electrons, against 0.64, and 0.87 for holes, against 0.92. Without silica, both were about twice as far off as predicting no change. Against internal photoemission, the conduction edges of insulators other than silica lay 0.5 eV too low on silicon, on average, and 0.5 eV too high on germanium. Barriers for holes were 0.7 eV too high on average, and Al₂O₃'s and HfO₂'s on silicon 0.9 to 2.3 eV too high. Nine of the alloy channels weren't compared, SiGe among them. The channel's gap, which the barrier for electrons subtracts, is unchecked, as are the density, the permittivity and the bonds.", "properties": {}}, "caveats": ["The potential feels no long-range field, and it sets where the ions near the interface end up, and so the interface's dipole. Melting eight pairs again in r²SCAN moved their mean barriers by up to 0.7 eV, and the standard errors leave that out.", "A stack has a gap if r²SCAN gives it over 0.3 eV at its one k-point. The others are averaged in, and the mean is unsound if they are the majority.", "By our own rule, a cell is partly crystallised if its cations' strongest Bragg peak is over half a perfect crystal's. Glassy ones have 0.15 to 0.4 of it, and some lie between.", "The hybrid's gaps of these glasses can miss those of real films by about 2 eV either way. Silica's is 9.9 eV against a measured 8.9 (Afanas'ev and Stesmans, 2000)."], "this_stack": {"electron_barrier_ev": 1.284, "hole_barrier_ev": 3.377, "r2scan_gap_at_one_k_point_ev": 0.531}, "mean_of_all_stacks": {"electron_barrier_ev": 1.213, "hole_barrier_ev": 3.449, "percent_with_a_gap": 100.0}, "partly_crystallised": false, "strongest_bragg_peak_of_the_cations": 0.301, "mean_atom_of_the_channel_faces": {"bonds_to_insulator_anions": 2.0, "bonds_to_insulator_cations": 0.0, "bonds_along_the_face": 0.0, "share_with_under_four_bonds": 0.062}, "largest_force_left_ev_angstrom": 0.078, "quench_ps": 13.8, "structure_from_learned_potential": {"lattice_angstrom": [[11.106, 0.0, 0.0], [0.0, 11.106, 0.0], [0.0, 0.0, 32.719]], "sites_fractional": [["Si", 0.0341, 0.027, 0.4246], ["Ge", 0.2314, 0.2459, 0.4179], ["Si", 0.9978, 0.4873, 0.427], ["Ge", 0.2577, 0.762, 0.4209], ["Si", 0.4838, 0.9602, 0.4294], ["Ge", 0.7806, 0.2889, 0.4249], ["Si", 0.528, 0.5185, 0.4226], ["Ge", 0.7272, 0.7356, 0.4218], ["Si", 0.1105, 0.3782, 0.3777], ["Ge", 0.3925, 0.1226, 0.3868], ["Si", 0.1214, 0.882, 0.3805], ["Ge", 0.3809, 0.6196, 0.3816], ["Si", 0.6304, 0.3828, 0.3803], ["Ge", 0.8815, 0.126, 0.3849], ["Si", 0.6131, 0.8722, 0.3798], ["Ge", 0.8854, 0.6245, 0.3844], ["Si", 0.998, 0.2458, 0.338], ["Ge", 0.2558, 0.007, 0.3407], ["Si", 0.0024, 0.7511, 0.3404], ["Ge", 0.2458, 0.5, 0.3395], ["Si", 0.5069, 0.25, 0.3412], ["Ge", 0.7463, 0.0022, 0.3418], ["Si", 0.4995, 0.7475, 0.3378], ["Ge", 0.7542, 0.5079, 0.339], ["Si", 0.1223, 0.125, 0.297], ["Ge", 0.3778, 0.375, 0.297], ["Si", 0.1223, 0.625, 0.297], ["Ge", 0.3778, 0.875, 0.297], ["Si", 0.6223, 0.125, 0.297], ["Ge", 0.8778, 0.375, 0.297], ["Si", 0.6223, 0.625, 0.297], ["Ge", 0.8778, 0.875, 0.297], ["Si", 0.0027, 0.0, 0.2546], ["Ge", 0.2472, 0.25, 0.2546], ["Si", 0.0027, 0.5, 0.2546], ["Ge", 0.2472, 0.75, 0.2546], ["Si", 0.5027, 0.0, 0.2546], ["Ge", 0.7472, 0.25, 0.2546], ["Si", 0.5027, 0.5, 0.2546], ["Ge", 0.7472, 0.75, 0.2546], ["Si", 0.1223, 0.375, 0.2121], ["Ge", 0.3778, 0.125, 0.2121], ["Si", 0.1223, 0.875, 0.2121], ["Ge", 0.3778, 0.625, 0.2121], ["Si", 0.6223, 0.375, 0.2121], ["Ge", 0.8778, 0.125, 0.2121], ["Si", 0.6223, 0.875, 0.2121], ["Ge", 0.8778, 0.625, 0.2121], ["Si", 0.0027, 0.25, 0.1697], ["Ge", 0.2472, 0.0, 0.1697], ["Si", 0.0027, 0.75, 0.1697], ["Ge", 0.2472, 0.5, 0.1697], ["Si", 0.5027, 0.25, 0.1697], ["Ge", 0.7472, 0.0, 0.1697], ["Si", 0.5027, 0.75, 0.1697], ["Ge", 0.7472, 0.5, 0.1697], ["Si", 0.1223, 0.125, 0.1273], ["Ge", 0.3778, 0.375, 0.1273], ["Si", 0.1223, 0.625, 0.1273], ["Ge", 0.3778, 0.875, 0.1273], ["Si", 0.6223, 0.125, 0.1273], ["Ge", 0.8778, 0.375, 0.1273], ["Si", 0.6223, 0.625, 0.1273], ["Ge", 0.8778, 0.875, 0.1273], ["Si", 0.0021, 0.004, 0.0847], ["Ge", 0.247, 0.2494, 0.082], ["Si", 0.9982, 0.5038, 0.0845], ["Ge", 0.2507, 0.7485, 0.085], ["Si", 0.499, 0.0076, 0.0835], ["Ge", 0.7416, 0.2566, 0.0868], ["Si", 0.4944, 0.5067, 0.0853], ["Ge", 0.7472, 0.7565, 0.0842], ["Si", 0.1139, 0.3763, 0.0423], ["Ge", 0.3824, 0.1323, 0.0363], ["Si", 0.1325, 0.8829, 0.0448], ["Ge", 0.3871, 0.6383, 0.0397], ["Si", 0.6127, 0.3796, 0.0456], ["Ge", 0.8854, 0.1482, 0.0466], ["Si", 0.6231, 0.8861, 0.0422], ["Ge", 0.8874, 0.6427, 0.0415], ["Si", 0.9932, 0.261, 0.996], ["Ge", 0.2749, 0.9731, 0.9961], ["Si", 0.0404, 0.7483, 0.0002], ["Ge", 0.2289, 0.5218, 0.005], ["Si", 0.5228, 0.2521, 0.9956], ["Ge", 0.7428, 0.0396, 0.0059], ["Si", 0.5095, 0.7745, 0.9951], ["Ge", 0.7198, 0.5358, 0.0107], ["O", 0.5808, 0.7438, 0.6736], ["O", 0.6509, 0.0771, 0.5409], ["Ta", 0.3848, 0.4383, 0.9176], ["Zr", 0.8951, 0.0136, 0.8393], ["O", 0.5494, 0.5538, 0.6118], ["O", 0.236, 0.3514, 0.5431], ["Ta", 0.1436, 0.3087, 0.6762], ["O", 0.4389, 0.1474, 0.7966], ["O", 0.6171, 0.6519, 0.9916], ["O", 0.6342, 0.1554, 0.9832], ["O", 0.9486, 0.8976, 0.8874], ["O", 0.3587, 0.8463, 0.6821], ["Ta", 0.0891, 0.0656, 0.7466], ["Zr", 0.0917, 0.4948, 0.8638], ["O", 0.1634, 0.1584, 0.6982], ["O", 0.4988, 0.5824, 0.7349], ["O", 0.4673, 0.4432, 0.459], ["O", 0.411, 0.5309, 0.5317], ["O", 0.451, 0.0549, 0.6682], ["O", 0.9178, 0.3967, 0.8566], ["Zr", 0.0886, 0.2187, 0.8338], ["O", 0.3689, 0.7929, 0.8972], ["O", 0.9606, 0.586, 0.6831], ["O", 0.1272, 0.6375, 0.9873], ["Zr", 0.8373, 0.4183, 0.914], ["O", 0.7501, 0.262, 0.644], ["Ta", 0.2134, 0.4946, 0.772], ["O", 0.8381, 0.9222, 0.5394], ["O", 0.54, 0.0328, 0.917], ["O", 0.2398, 0.1003, 0.842], ["O", 0.4319, 0.3324, 0.8734], ["O", 0.8973, 0.2019, 0.8168], ["Ta", 0.5182, 0.5844, 0.6757], ["Zr", 0.8311, 0.2336, 0.7036], ["O", 0.754, 0.8157, 0.4666], ["O", 0.251, 0.6591, 0.7474], ["O", 0.0473, 0.1324, 0.5461], ["O", 0.8089, 0.5315, 0.7988], ["Ta", 0.6306, 0.2287, 0.5229], ["O", 0.5594, 0.9869, 0.4699], ["O", 0.734, 0.5003, 0.9582], ["Zr", 0.0401, 0.0116, 0.9323], ["O", 0.9177, 0.7229, 0.754], ["O", 0.9208, 0.6839, 0.8489], ["O", 0.8893, 0.8322, 0.6692], ["O", 0.0083, 0.824, 0.9586], ["Ta", 0.9845, 0.748, 0.6995], ["O", 0.5285, 0.2666, 0.6233], ["O", 0.1287, 0.7189, 0.8896], ["O", 0.2621, 0.9874, 0.7556], ["O", 0.8075, 0.0312, 0.9533], ["O", 0.6554, 0.7208, 0.787], ["O", 0.0155, 0.1119, 0.8821], ["O", 0.6487, 0.9919, 0.639], ["O", 0.4642, 0.2582, 0.5176], ["O", 0.8936, 0.3916, 0.4432], ["O", 0.421, 0.8331, 0.7593], ["Ta", 0.6911, 0.1129, 0.9185], ["O", 0.7134, 0.2481, 0.4736], ["O", 0.28, 0.5378, 0.8843], ["O", 0.1896, 0.4141, 0.7207], ["O", 0.4709, 0.9422, 0.8405], ["O", 0.2611, 0.3231, 0.4639], ["O", 0.6526, 0.331, 0.8135], ["O", 0.2552, 0.8511, 0.8246], ["O", 0.7185, 0.5368, 0.8857], ["O", 0.3577, 0.5774, 0.6643], ["Zr", 0.4738, 0.3075, 0.8167], ["Zr", 0.4708, 0.6639, 0.5692], ["O", 0.3873, 0.8622, 0.9895], ["O", 0.0975, 0.8714, 0.5414], ["O", 0.4186, 0.653, 0.8253], ["Ta", 0.1163, 0.2691, 0.5715], ["O", 0.4694, 0.8363, 0.6027], ["O", 0.2669, 0.4438, 0.9598], ["O", 0.5584, 0.7988, 0.9471], ["O", 0.1545, 0.3352, 0.8746], ["O", 0.0901, 0.413, 0.8015], ["O", 0.7901, 0.4974, 0.6146], ["O", 0.1813, 0.2331, 0.622], ["O", 0.9939, 0.3706, 0.5814], ["O", 0.2104, 0.9841, 0.9462], ["O", 0.1323, 0.1289, 0.4362], ["O", 0.9376, 0.1031, 0.7214], ["O", 0.0943, 0.8838, 0.7259], ["Ta", 0.8257, 0.7078, 0.8004], ["O", 0.5783, 0.7639, 0.5344], ["Ta", 0.4952, 0.6951, 0.7777], ["O", 0.6605, 0.1682, 0.709], ["O", 0.1628, 0.4603, 0.6402], ["Ta", 0.9914, 0.9754, 0.5258], ["Ta", 0.3372, 0.01, 0.8102], ["O", 0.0543, 0.6355, 0.6065], ["Ta", 0.5077, 0.8905, 0.6523], ["O", 0.838, 0.3419, 0.7498], ["Ta", 0.3646, 0.3898, 0.5039], ["Ta", 0.2609, 0.8213, 0.7267], ["Ta", 0.8168, 0.3621, 0.8066], ["Ta", 0.6576, 0.3945, 0.6198], ["O", 0.0873, 0.5578, 0.4545], ["O", 0.6271, 0.7611, 0.877], ["O", 0.1593, 0.7359, 0.6763], ["O", 0.4722, 0.3173, 0.9557], ["Zr", 0.6721, 0.8975, 0.5125], ["O", 0.9805, 0.5499, 0.913], ["O", 0.1733, 0.6082, 0.8188], ["O", 0.721, 0.2729, 0.9086], ["O", 0.8079, 0.7224, 0.933], ["O", 0.9858, 0.9732, 0.4673], ["O", 0.622, 0.6195, 0.4384], ["O", 0.7367, 0.0522, 0.8693], ["Ta", 0.5135, 0.8753, 0.8919], ["Ta", 0.5916, 0.1434, 0.6574], ["O", 0.8184, 0.8749, 0.8122], ["O", 0.0475, 0.142, 0.9747], ["Ta", 0.2693, 0.7143, 0.857], ["O", 0.3667, 0.8748, 0.4368], ["O", 0.6739, 0.3434, 0.561], ["Zr", 0.9613, 0.4986, 0.6296], ["O", 0.2993, 0.6762, 0.5895], ["O", 0.9195, 0.3416, 0.9645], ["O", 0.9783, 0.3275, 0.6713], ["O", 0.1441, 0.2011, 0.7746], ["O", 0.4961, 0.557, 0.9249], ["Ta", 0.2049, 0.628, 0.6325], ["O", 0.3549, 0.4226, 0.7886], ["Ta", 0.6558, 0.6424, 0.9248], ["O", 0.0332, 0.0136, 0.7987], ["O", 0.6132, 0.4442, 0.6763], ["Ta", 0.9562, 0.7291, 0.9041]]}, "structure_after_r2scan": {"lattice_angstrom": [[11.106, 0.0, 0.0], [0.0, 11.106, 0.0], [0.0, 0.0, 32.719]], "sites_fractional": [["Si", 0.0336, 0.0272, 0.4252], ["Ge", 0.2304, 0.2429, 0.418], ["Si", 0.0029, 0.4909, 0.4239], ["Ge", 0.2673, 0.7648, 0.415], ["Si", 0.4859, 0.9555, 0.4294], ["Ge", 0.792, 0.2904, 0.4235], ["Si", 0.5322, 0.5103, 0.4227], ["Ge", 0.7254, 0.7293, 0.4198], ["Si", 0.1131, 0.3732, 0.3773], ["Ge", 0.3937, 0.1227, 0.389], ["Si", 0.118, 0.8799, 0.3812], ["Ge", 0.3828, 0.6103, 0.3817], ["Si", 0.6353, 0.3777, 0.3806], ["Ge", 0.8836, 0.1252, 0.3847], ["Si", 0.613, 0.8682, 0.3798], ["Ge", 0.8834, 0.6237, 0.3835], ["Si", 0.9985, 0.2448, 0.3374], ["Ge", 0.2562, 0.0059, 0.3415], ["Si", 0.0006, 0.7499, 0.3397], ["Ge", 0.2445, 0.4973, 0.3387], ["Si", 0.507, 0.2485, 0.3413], ["Ge", 0.7459, 0.0007, 0.3415], ["Si", 0.4978, 0.7457, 0.3377], ["Ge", 0.7533, 0.5061, 0.3384], ["Si", 0.1223, 0.125, 0.297], ["Ge", 0.3778, 0.375, 0.297], ["Si", 0.1223, 0.625, 0.297], ["Ge", 0.3778, 0.875, 0.297], ["Si", 0.6223, 0.125, 0.297], ["Ge", 0.8778, 0.375, 0.297], ["Si", 0.6223, 0.625, 0.297], ["Ge", 0.8778, 0.875, 0.297], ["Si", 0.0027, 0.0, 0.2546], ["Ge", 0.2472, 0.25, 0.2546], ["Si", 0.0027, 0.5, 0.2546], ["Ge", 0.2472, 0.75, 0.2546], ["Si", 0.5027, 0.0, 0.2546], ["Ge", 0.7472, 0.25, 0.2546], ["Si", 0.5027, 0.5, 0.2546], ["Ge", 0.7472, 0.75, 0.2546], ["Si", 0.1223, 0.375, 0.2121], ["Ge", 0.3778, 0.125, 0.2121], ["Si", 0.1223, 0.875, 0.2121], ["Ge", 0.3778, 0.625, 0.2121], ["Si", 0.6223, 0.375, 0.2121], ["Ge", 0.8778, 0.125, 0.2121], ["Si", 0.6223, 0.875, 0.2121], ["Ge", 0.8778, 0.625, 0.2121], ["Si", 0.0027, 0.25, 0.1697], ["Ge", 0.2472, 0.0, 0.1697], ["Si", 0.0027, 0.75, 0.1697], ["Ge", 0.2472, 0.5, 0.1697], ["Si", 0.5027, 0.25, 0.1697], ["Ge", 0.7472, 0.0, 0.1697], ["Si", 0.5027, 0.75, 0.1697], ["Ge", 0.7472, 0.5, 0.1697], ["Si", 0.1223, 0.125, 0.1273], ["Ge", 0.3778, 0.375, 0.1273], ["Si", 0.1223, 0.625, 0.1273], ["Ge", 0.3778, 0.875, 0.1273], ["Si", 0.6223, 0.125, 0.1273], ["Ge", 0.8778, 0.375, 0.1273], ["Si", 0.6223, 0.625, 0.1273], ["Ge", 0.8778, 0.875, 0.1273], ["Si", 0.0015, 0.0025, 0.0853], ["Ge", 0.247, 0.2477, 0.0824], ["Si", 0.9996, 0.5001, 0.0845], ["Ge", 0.2517, 0.7461, 0.0853], ["Si", 0.4999, 0.0046, 0.0834], ["Ge", 0.742, 0.2544, 0.0872], ["Si", 0.4968, 0.5022, 0.0854], ["Ge", 0.7485, 0.7537, 0.0843], ["Si", 0.1118, 0.3689, 0.0417], ["Ge", 0.3784, 0.1259, 0.0364], ["Si", 0.1272, 0.8766, 0.0454], ["Ge", 0.3865, 0.6307, 0.0401], ["Si", 0.6117, 0.3715, 0.0447], ["Ge", 0.881, 0.1409, 0.0466], ["Si", 0.6204, 0.8776, 0.0419], ["Ge", 0.8848, 0.6343, 0.0412], ["Si", 0.989, 0.2502, 0.9965], ["Ge", 0.2714, 0.9627, 0.9984], ["Si", 0.0388, 0.7368, 0.0019], ["Ge", 0.2295, 0.5134, 0.0063], ["Si", 0.5205, 0.2397, 0.996], ["Ge", 0.739, 0.03, 0.0069], ["Si", 0.5048, 0.7644, 0.9959], ["Ge", 0.7194, 0.5257, 0.0109], ["O", 0.5976, 0.7183, 0.6718], ["O", 0.6638, 0.0575, 0.539], ["Ta", 0.3787, 0.419, 0.9172], ["Zr", 0.8981, 0.9884, 0.839], ["O", 0.5699, 0.5245, 0.6091], ["O", 0.2622, 0.2989, 0.5457], ["Ta", 0.1592, 0.2852, 0.6807], ["O", 0.4321, 0.1371, 0.8002], ["O", 0.6151, 0.6401, 0.9909], ["O", 0.6313, 0.1428, 0.9829], ["O", 0.9563, 0.8771, 0.8865], ["O", 0.3673, 0.8186, 0.6771], ["Ta", 0.0978, 0.02, 0.7485], ["Zr", 0.0972, 0.4808, 0.8682], ["O", 0.1758, 0.1464, 0.7098], ["O", 0.5248, 0.5473, 0.7324], ["O", 0.4706, 0.4339, 0.4589], ["O", 0.4107, 0.5054, 0.533], ["O", 0.4702, 0.0261, 0.668], ["O", 0.9282, 0.3733, 0.8582], ["Zr", 0.1056, 0.2005, 0.8453], ["O", 0.3554, 0.7784, 0.8969], ["O", 0.9652, 0.557, 0.6829], ["O", 0.1306, 0.6313, 0.9886], ["Zr", 0.8309, 0.4017, 0.9137], ["O", 0.7654, 0.2299, 0.642], ["Ta", 0.232, 0.4711, 0.7767], ["O", 0.8435, 0.8952, 0.5397], ["O", 0.5425, 0.013, 0.9167], ["O", 0.2492, 0.0836, 0.8592], ["O", 0.4355, 0.3148, 0.8728], ["O", 0.9249, 0.1778, 0.8166], ["Ta", 0.5421, 0.5553, 0.6747], ["Zr", 0.8471, 0.2028, 0.7022], ["O", 0.7612, 0.8068, 0.465], ["O", 0.2942, 0.6344, 0.751], ["O", 0.0671, 0.0884, 0.5533], ["O", 0.833, 0.5026, 0.7974], ["Ta", 0.6404, 0.2056, 0.5182], ["O", 0.5623, 0.9753, 0.4705], ["O", 0.7325, 0.4896, 0.9581], ["Zr", 0.0351, 0.9939, 0.9357], ["O", 0.9128, 0.7059, 0.7539], ["O", 0.9096, 0.6632, 0.8506], ["O", 0.9055, 0.8035, 0.6693], ["O", 0.0028, 0.8057, 0.9589], ["Ta", 0.9923, 0.7168, 0.7014], ["O", 0.543, 0.2409, 0.6234], ["O", 0.1224, 0.6837, 0.8878], ["O", 0.276, 0.95, 0.7554], ["O", 0.8073, 0.016, 0.9544], ["O", 0.6498, 0.6736, 0.7907], ["O", 0.0121, 0.0912, 0.8842], ["O", 0.6645, 0.9652, 0.6361], ["O", 0.4755, 0.2333, 0.5087], ["O", 0.9001, 0.3964, 0.443], ["O", 0.4499, 0.8023, 0.752], ["Ta", 0.692, 0.0946, 0.9183], ["O", 0.7306, 0.2338, 0.4714], ["O", 0.2829, 0.5202, 0.8808], ["O", 0.1943, 0.3981, 0.7261], ["O", 0.4561, 0.9313, 0.841], ["O", 0.2538, 0.3268, 0.4642], ["O", 0.6738, 0.3012, 0.815], ["O", 0.2412, 0.8449, 0.8263], ["O", 0.7122, 0.5196, 0.8856], ["O", 0.3808, 0.5437, 0.6642], ["Zr", 0.4919, 0.2905, 0.8184], ["Zr", 0.4844, 0.6372, 0.5676], ["O", 0.3835, 0.8534, 0.9904], ["O", 0.0986, 0.831, 0.5322], ["O", 0.4099, 0.646, 0.8255], ["Ta", 0.1414, 0.2262, 0.5761], ["O", 0.4867, 0.8126, 0.6002], ["O", 0.2652, 0.4411, 0.9596], ["O", 0.5453, 0.7795, 0.9466], ["O", 0.1571, 0.3221, 0.8871], ["O", 0.1314, 0.3702, 0.8094], ["O", 0.8134, 0.4595, 0.6115], ["O", 0.1992, 0.2005, 0.6291], ["O", 0.0248, 0.3365, 0.5836], ["O", 0.2042, 0.9689, 0.9485], ["O", 0.1354, 0.1248, 0.4376], ["O", 0.955, 0.0734, 0.7202], ["O", 0.1098, 0.8542, 0.7235], ["Ta", 0.8203, 0.6839, 0.8011], ["O", 0.5853, 0.7379, 0.5315], ["Ta", 0.4894, 0.6584, 0.7754], ["O", 0.6774, 0.1371, 0.708], ["O", 0.182, 0.4327, 0.6438], ["Ta", 0.9974, 0.9469, 0.5255], ["Ta", 0.3184, 0.0106, 0.8148], ["O", 0.076, 0.6068, 0.6089], ["Ta", 0.5249, 0.8628, 0.6501], ["O", 0.8541, 0.3079, 0.7493], ["Ta", 0.371, 0.3669, 0.5028], ["Ta", 0.2832, 0.7942, 0.7248], ["Ta", 0.8358, 0.3347, 0.8062], ["Ta", 0.6737, 0.3664, 0.6165], ["O", 0.0958, 0.5687, 0.4482], ["O", 0.6143, 0.7432, 0.8768], ["O", 0.1741, 0.6913, 0.6826], ["O", 0.465, 0.3009, 0.9559], ["Zr", 0.6784, 0.878, 0.5116], ["O", 0.9739, 0.5327, 0.9151], ["O", 0.1644, 0.5898, 0.816], ["O", 0.7163, 0.256, 0.9086], ["O", 0.7993, 0.7118, 0.9314], ["O", 0.9821, 0.9768, 0.4681], ["O", 0.622, 0.6146, 0.4388], ["O", 0.7436, 0.0384, 0.869], ["Ta", 0.5033, 0.8589, 0.8911], ["Ta", 0.6098, 0.1159, 0.656], ["O", 0.8076, 0.8482, 0.8147], ["O", 0.0458, 0.1316, 0.9752], ["Ta", 0.2643, 0.7029, 0.8549], ["O", 0.3671, 0.8703, 0.4384], ["O", 0.6768, 0.3191, 0.558], ["Zr", 0.982, 0.4675, 0.6296], ["O", 0.3183, 0.6531, 0.5928], ["O", 0.9119, 0.3271, 0.9647], ["O", 0.9948, 0.3012, 0.6729], ["O", 0.1773, 0.1219, 0.7896], ["O", 0.491, 0.5365, 0.9245], ["Ta", 0.2262, 0.5988, 0.6355], ["O", 0.3846, 0.4149, 0.7892], ["Ta", 0.6477, 0.6266, 0.9253], ["O", 0.0153, 0.9576, 0.7929], ["O", 0.64, 0.4177, 0.6736], ["Ta", 0.9504, 0.71, 0.905]]}, "definitions": "The barrier for holes is the channel's valence edge less the insulator's, and that for electrons is the insulator's conduction edge less the channel's. By our own rule, the glass's valence edge passes over one filled level for every 20 anions, which in oxides usually puts it 0.2 to 0.7 eV under the highest, and with nitrogen can put it further. Its conduction edge passes over up to as many empty levels that are spread over fewer than ten atoms.", "run_times": ["r²SCAN and HSE06 on the channel's crystal in our DFT code (8 atoms): 40 s on 16 vCPUs (AMD EPYC).", "melt, quench and vibrations of the glass with PET-MAD, 6 runs (97 atoms): 1,960 to 2,048 s each on 4 vCPUs (AMD EPYC).", "r²SCAN relaxation of the glass in our DFT code, 6 runs (97 atoms): 258 to 1,275 s each on 16 vCPUs (AMD EPYC, Intel Xeon).", "levels of the glass in our DFT code, once with HSE06 and twice with dielectric-dependent PBE0, 6 runs (97 atoms): 197 to 772 s each on 16 vCPUs (AMD EPYC, Intel Xeon).", "melt and quench of the insulator on the channel with PET-MAD, 10 runs (218 atoms): 694 to 1,165 s each on 16 vCPUs (AMD EPYC, Intel Xeon).", "r²SCAN relaxation of the stack in our DFT code, 10 runs (218 atoms): 186 to 633 s each on 16 vCPUs (AMD EPYC, Intel Xeon)."]}